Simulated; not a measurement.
{"fragment": "Ti(C6H6)2", "formula": "TiC12H12", "covered_by": "N(CH3)2*, 7 in the cell, or 3.9 a nm²", "abbreviations": {"C6H6": "benzene, C6H6"}, "face": "C54-TiSi₂(111)", "about": "Part of a network of reactions for the thermal atomic layer deposition of TiSi2 on itself. The slab was cut from the crystal at rev-vdW-DF2's lattice (a = 4.805, b = 8.267, c = 8.541 Å), and is 6.9 Å thick, with its lowest 42% of atoms held and Si outermost. In rev-vdW-DF2 it had the lowest surface energy of 26 endings of 9 low-index faces that aren't polar, each in its smallest cell, at chemical potentials midway between those of the film's equilibria with its two neighbouring solids. In rev-vdW-DF2's tests of this slab with Cl, CO and an adatom, a finer k-mesh than the energies' moved an energy of adsorption by up to 0.01 eV (1.1%), a wider cell (where the site was the same) by 0.006 eV (0.5%), and more held layers by 0.04 eV (3.5%), where the percentages are of those energies' mean size. The film is taken to be this form of the crystal, though it may grow in another, or be amorphous.", "method": "Plane-wave PAW DFT in our DFT code. rev-vdW-DF2 made the structures and vibrations, from starts that learned potentials proposed, and r²SCAN+rVV10, optB88-vdW and RPBE are single points on those structures. optB88-vdW is close kin to rev-vdW-DF2, so their agreement shows little. RPBE has no dispersion, so it binds large fragments too weakly, to the slab and to each other. A star marks what is adsorbed. Energies are electronic, with no zero-point energy unless they say so. PET-MAD ran with D3 dispersion. The slab is Ti32Si64, with its lowest 40 atoms held, in a cell of 1.82 nm² by 30 Å, with a dipole correction. Its k-mesh is 2×2 shifted for structures and 2×2 shifted for energies, which are extrapolated from a Gaussian smearing of 0.2 eV. Each energy had a search for lower electronic states. rev-vdW-DF2's also tested for a magnet, and the other methods have spin only where it found one. In a bond or a structure the slab's atoms are marked (s) and the layer's (l), and z is from the slab's highest atom under the layer alone. Atoms count as bonded within 1.22 times the sum of their covalent radii plus 0.1 Å, and hollows of different stacking aren't told apart. Wavenumbers are with the slab held still, so by the reduced mass the stretch of a bond to one of its atoms is too low, by up to about half where that atom is much the lighter. The layer is held still too, so the stretch of a heavy atom's bond to one of its light atoms can be several times too low. The layer's copies are spectators, and whatever the equation names is added to them. Every structure has that same count, which stay whole on the slab but are arranged anew, and its energy is taken against the layer alone, as its own search arranged it, which needn't be the lowest way. What is added can squeeze the spectators into the rest of a small cell, which can cost more than on a wide face at this coverage. Only a metal atom that is added, bare or in a complex, may bond to spectators, and not if one of its ligands is their like. Any other bond to one counts as another species, and so as another step. Whether such a layer would form, or last at a process's temperature, isn't tested here.", "the_layer_alone_in_rev-vdW-DF2": {"copies_by_their_bonds": {"N to 1 Si and 1 Ti": 5, "N to 1 Si": 2}}, "known_errors": ["Against 9 binding energies of H, O and small molecules on Ru, Rh and Ir, derived from measurements, the mean absolute error was 0.33 eV (29% of the mean size) in rev-vdW-DF2, 0.49 (43%) in r²SCAN+rVV10, 0.33 (29%) in optB88-vdW and 0.29 (25%) in RPBE. In rev-vdW-DF2, all of them were too strong. RPBE's error is mostly that of NH₃ and two alkanes, which it binds too weakly or not at all. In rev-vdW-DF2, 7 differences between them of over 0.2 eV (0.61 on average) were 25% off, and 100% had the right sign. So rev-vdW-DF2 missed our pass mark (0.2 eV and 25%, with differences under 50% off and 85% right in sign). Trends between faces are barely tested. No measured case had a halogen, a precursor or a large ligand, or was on Mo or a compound.", "In all 26 whole reactions that were checked against tabulated enthalpies (of metal halides, carbonyls and RuO₄), all four methods put the way from the gaseous precursor to the film too far uphill, by a mean 1.6 to 1.9 eV a molecule (47% to 57% of the mean size). Their spread doesn't show this error, and how it's shared among the steps is unknown.", "That check is of clean faces. Among spectators only two values were checked, water's binding among O on Ru and CO's barrier to burning among O on Rh (with 0.44 of a layer, against the measured 0.5), and the mean absolute error was 0.18 eV (20% of the mean size) in rev-vdW-DF2, 0.33 (37%) in r²SCAN+rVV10, 0.18 (21%) in optB88-vdW and 0.27 (30%) in RPBE. These are too few for a pass.", "A lower arrangement may exist. A fragment that is no step's reactant has seldom had such a start.", "Of 161 random states and tops on covered faces, a search twice as long from another seed found one lower by over 0.1 eV for 29 (18%), by 1.12 eV at most, and only a higher one for 25. It found one for 1 of the 2 that had none.", "In 14 random cases with no spin in the narrower cells, VASP's r²SCAN+rVV10 gave the saddles' heights over their two ends within 0.008 eV of this program's on average (1.0% of their mean size), and 0.04 eV at worst."], "search": "The learned potential PET-MAD relaxed 56 starts, and then 32 changes to the lowest. The starts brought the free molecule down onto the layer or into a hole in it, or took its poses from the clean face, so a lower form may lie behind a barrier. Another learned potential relaxed the lowest again. DFT relaxed 5 of the proposed structures.", "reaction": "Ti(C6H6)2(g) → Ti(C6H6)2*", "its_energy_eV": {"covered": {"rev-vdW-DF2": -0.53, "r²SCAN+rVV10": -0.59, "optB88-vdW": -0.72, "RPBE": 0.34, "range": "1.06 eV, 194% of their mean size (0.19 eV without RPBE)", "signs": "differ, but only by RPBE's"}, "clean": {"rev-vdW-DF2": -1.06, "r²SCAN+rVV10": -1.16, "optB88-vdW": -1.16, "RPBE": 0.24}}, "rise_from_the_clean_face_eV": {"rev-vdW-DF2": 0.53, "r²SCAN+rVV10": 0.57, "optB88-vdW": 0.44, "RPBE": 0.09, "range": "0.48 eV, 118% of their mean size (0.13 eV without RPBE)", "signs": "agree"}, "in_rev-vdW-DF2": {"bonded": "it lies clear of the slab", "bonded_on_the_clean_face": "Ti to 1 Si", "bonds_to_the_slab_Å": "none, and the nearest contact is 3.42 Å", "own_bonds_Å": {"Ti1–C2": 2.24, "Ti1–C4": 2.23, "C2–C4": 1.43, "Ti1–C6": 2.24, "C4–C6": 1.43, "Ti1–C8": 2.25, "C6–C8": 1.43, "Ti1–C10": 2.25, "C8–C10": 1.43, "Ti1–C12": 2.25, "C2–C12": 1.43, "C10–C12": 1.43, "Ti1–C14": 2.25, "Ti1–C16": 2.24, "C14–C16": 1.43, "Ti1–C18": 2.25, "C16–C18": 1.43, "Ti1–C20": 2.25, "C18–C20": 1.43, "Ti1–C22": 2.25, "C20–C22": 1.43, "Ti1–C24": 2.25, "C14–C24": 1.43, "C22–C24": 1.43}, "bader_charge_e": -0.01, "bader_charges_e": {"Ti1": 1.46, "C2": -0.16, "C4": -0.16, "C6": -0.16, "C8": -0.16, "C10": -0.16, "C12": -0.16, "C14": -0.16, "C16": -0.15, "C18": -0.15, "C20": -0.16, "C22": -0.16, "C24": -0.16}, "work_function_eV": {"the_layer_alone": 3.21, "with_it": 3.21}, "wavenumbers_cm-1": "31 32 38 39 48 59 63 75 87 256 303 307 397 398 407 436 436 447 449 593 594 595 600 601 605 687 698 734 736 737 738 784 786 808 811 852 856 944 944 974 975 976 978 1004 1019 1092 1094 1109 1113 1124 1126 1296 1299 1355 1364 1398 1399 1400 1402 1403 1404 1469 1470 3097 3100 3103 3105 3107 3109 3117 3118 3119 3122 3126 3127", "to_the_nearest_spectators_Å": ["H5–H(l) 2.13", "H13–H(l) 2.27", "H3–H(l) 2.43"], "structure_Å": "Ti1 0.00 0.00 5.73; C2 -0.70 0.24 3.61; H3 -0.38 0.96 2.86; C4 -1.78 0.54 4.49; H5 -2.28 1.50 4.43; C6 -2.19 -0.41 5.48; H7 -3.00 -0.17 6.17; C8 -1.51 -1.66 5.59; H9 -1.79 -2.37 6.36; C10 -0.42 -1.96 4.71; H11 0.12 -2.90 4.82; C12 -0.02 -1.02 3.72; H13 0.81 -1.24 3.06; C14 0.65 -0.15 7.88; H15 0.33 -0.89 8.62; C16 -0.10 1.05 7.71; H17 -0.98 1.23 8.32; C18 0.29 2.00 6.71; H19 -0.30 2.90 6.56; C20 1.42 1.74 5.88; H21 1.69 2.45 5.10; C22 2.17 0.53 6.05; H23 3.01 0.32 5.40; C24 1.78 -0.41 7.05; H25 2.33 -1.35 7.15; H(l) -3.70 2.40 3.12; H(l) 2.92 -0.43 2.80; H(l) 0.15 3.32 2.60"}, "notes": ["Ti(C6H6)2* is bound differently on the clean face (Ti to 1 Si), so the two faces' values are of unlike states."], "run_times": ["a search for a fragment's layers with the learned potential PET-MAD (222 atoms): 10,465 s on 16 vCPUs (Intel Xeon).", "anneals by molecular dynamics, and relaxations with a learned potential, and not DFT (159 atoms): 111 s on one shared H100.", "relaxations with a learned potential, and not DFT, 2 runs (159 to 184 atoms): 2 s each on one shared H100.", "rev-vdW-DF2 relaxation of a slab in our DFT code, 9 runs (159 to 184 atoms): 265 to 1,441 s each on 16 vCPUs (AMD EPYC, Intel Xeon).", "rev-vdW-DF2 single point on a slab in our DFT code, with a search for lower electronic states, 4 runs (159 to 184 atoms): 45 to 436 s each on 16 vCPUs (AMD EPYC, Intel Xeon).", "a search for a fragment's poses with the learned potential PET-MAD (121 atoms): 1,454 s on 16 vCPUs (AMD EPYC).", "a search for a fragment's poses among spectators with the learned potential PET-MAD (184 atoms): 1,332 s on 16 vCPUs (Intel Xeon).", "r²SCAN+rVV10 single point on a slab in our DFT code, with a search for lower electronic states, 2 runs (159 to 184 atoms): 150 to 202 s each on 16 vCPUs (AMD EPYC).", "optB88-vdW single point on a slab in our DFT code, with a search for lower electronic states, 2 runs (159 to 184 atoms): 100 to 144 s each on 16 vCPUs (Intel Xeon).", "RPBE single point on a slab in our DFT code, with a search for lower electronic states, 2 runs (159 to 184 atoms): 39 to 62 s each on 16 vCPUs (AMD EPYC).", "rev-vdW-DF2 force constants of an adsorbate by finite differences in our DFT code, 5 runs (184 atoms): 842 to 2,676 s each on 16 vCPUs (AMD EPYC, Intel Xeon)."]}